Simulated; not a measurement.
{"formula": "SrP4", "space_group": "P2_1/c", "property": "relaxed structure and formation energy", "method": {"name": "r²SCAN+rVV10", "program": "dft", "known_error": "On compounds with a large volume per atom in our tests, it missed measured formation enthalpies by 0.06 eV per atom and volumes by 1.7% on average. Its competing phases and elements may have used any of our builds. Put on one zero, their energies agreed within 0.13 meV per atom in nine of ten, but about one magnetic run in fifty ended in another state."}, "notes": ["A learned potential took the relaxation's first steps, and DFT finished it. No distortion of lower symmetry was looked for, except any that an order of spins or orbitals brings, so the crystal may be unstable against one.", "The hull is built from a list of measured and predicted phases of these elements, in the same method. Most of those were relaxed by a learned potential and then loosely by DFT, which in a few left the potential's cell as it was.", "A label such as P1 counts that element's sites, in the structure's order.", "The formation energy is relative to fcc Sr (ferromagnetic in r²SCAN+rVV10, unlike the real metal; the moments lower that metal by about 8 meV per Sr atom) and black P (measured enthalpies usually start from red P or else from white P, which lies higher).", "Our list of phases has no other structure of this formula, so none was compared."], "caution": "Some of these results are doubtful; see the notes after them.", "values": {"formation_energy_eV_per_atom": -0.568, "energy_above_hull_meV_per_atom": 81, "cohesive_energy_eV_per_atom": 3.79, "band_gap_eV": 0.34, "gap_is_direct": false, "least_direct_gap_eV": 0.79, "density_g_per_cm3": 2.8, "volume_Å3_per_atom": 25.09, "magnetic_order": "none", "dimensions_of_bonding": 3, "is_polar": false, "nearest_neighbours_Å": {"P–P": 2.16, "Sr–P": 3.01}, "neighbours": {"Sr": "6 P (2 at 3.01, 2 at 3.02 and 2 at 3.30 Å) [SrP₆ octahedron, angles 79 to 101°]", "P1": "2 P at 2.16 and 2.20 Å (112° apart) and 2 Sr at 3.01 and 3.02 Å", "P2": "3 P (1 at 2.16, 1 at 2.20 and 1 at 2.30 Å) and 1 Sr at 3.30 Å"}, "lowest_mixture_of_other_formulas": [{"formula": "SrP3", "space_group": "C2/m", "share_of_atoms": 0.6, "formation_energy_eV_per_atom": -0.798, "structure_is_from": "the Materials Project"}, {"formula": "SrP7", "space_group": "P2_1/c", "share_of_atoms": 0.4, "formation_energy_eV_per_atom": -0.427, "structure_is_by_analogy": true}], "energy_above_that_mixture_meV_per_atom": 81}, "structure": {"cell": {"a": 6.064, "b": 5.286, "c": 7.908, "beta": 98.25}, "sites": [["Sr", "2a", 0, 0, 0], ["P", "4e", 0.3051, 0.2032, 0.7635], ["P", "4e", 0.4076, 0.5907, 0.102]], "relaxed_in": "r²SCAN+rVV10", "before_relaxation": {"source": "a calculated one from the Alexandria database", "space_group": "P2_1/c", "cell": {"a": 6.084, "b": 5.354, "c": 7.975, "beta": 97.43}, "sites": [["Sr", "2a", 0, 0, 0], ["P", "4e", 0.3047, 0.2103, 0.7623], ["P", "4e", 0.408, 0.5873, 0.1044]]}}, "notes_on_the_results": {"notes": ["With a gap as narrow as this crystal's, r²SCAN+rVV10 can put the wrong valley lowest, as it does in Ge.", "Through its 6 P, Sr shares corners with 4 Sr (Sr–P–Sr 104°).", "The relaxed crystal is itself among the listed phases, one built by analogy with a form of MgP₄.", "No moments survive from a start with parallel spins.", "The band gap is indirect, from the zone-boundary point k = (0.5, 0, 0) to Γ. The least direct gap lies at the zone-boundary point k = (0.5, 0, 0). Here k is in the reciprocal axes of the conventional cell.", "In r²SCAN+rVV10, a gap as narrow as this crystal's is often half the real one, or less."]}, "run_times": {"relaxation_and_ground_state": ["The learned potential PET-MAD, first guess at the structure, which DFT may not use (10 atoms): 16 s on 4 vCPUs (AMD EPYC).", "r²SCAN+rVV10 single point, 4 runs (10 atoms): from 9 s (48 k-points, spin-polarised, light settings) to 10 s (150 k-points) on 4 vCPUs (AMD EPYC), summing to 38 s.", "r²SCAN+rVV10 relaxation (10 atoms, 72 k-points, 8 steps): 14 s on 16 vCPUs (Intel Xeon).", "r²SCAN+rVV10 single point with band energies (10 atoms, 90 k-points, bands at 175 k-points): 10 s on 16 vCPUs (AMD EPYC).", "r²SCAN+rVV10 single point with band energies, 2 runs (10 atoms, 90 k-points): 8 s (bands at 11 k-points) and 9 s (bands at 22 k-points) on 4 vCPUs (AMD EPYC).", "Together these used 11 vCPU-minutes."]}}